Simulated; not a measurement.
{"fragment": "Rh(acac)3", "formula": "RhC15H21O6", "covered_by": "Si*, 25 in the cell, or 15.9 a nm²", "abbreviations": {"acac": "acetylacetonate, C5H7O2"}, "face": "Rh(111)", "about": "Part of a network of reactions for the thermal atomic layer deposition of Rh on itself. The slab was cut from the crystal at rev-vdW-DF2's lattice (a = 3.811 Å), and is 6.6 Å thick, with its lowest 50% of atoms held. In rev-vdW-DF2's tests of this slab with Cl, CO and an adatom, a finer k-mesh than the energies' moved an energy of adsorption by up to 0.01 eV (0.6%), a wider cell (where the site was the same) by 0.04 eV (2.1%), and more held layers by 0.06 eV (3.0%), where the percentages are of those energies' mean size. The clean slab has no moment in rev-vdW-DF2, but r²SCAN+rVV10 has a magnetic state that is 3 meV an atom lower, which isn't used.", "method": "Plane-wave PAW DFT in our DFT code. rev-vdW-DF2 made the structures and vibrations, from starts that learned potentials proposed, and r²SCAN+rVV10, optB88-vdW and RPBE are single points on those structures. optB88-vdW is close kin to rev-vdW-DF2, so their agreement shows little. RPBE has no dispersion, so it binds large fragments too weakly, to the slab and to each other. A star marks what is adsorbed. Energies are electronic, with no zero-point energy unless they say so. PET-MAD ran with D3 dispersion. The slab is Rh100, with its lowest 50 atoms held, in a cell of 1.57 nm² by 32.5 Å, with a dipole correction. Its k-mesh is 2×2 shifted for structures and 3×3 for energies, which are extrapolated from a Gaussian smearing of 0.2 eV. Each energy had a search for lower electronic states. rev-vdW-DF2's also tested for a magnet, and the other methods have spin only where it found one. In a bond or a structure the slab's atoms are marked (s) and the layer's (l), and z is from the slab's highest atom under the layer alone. Atoms count as bonded within 1.22 times the sum of their covalent radii plus 0.1 Å, and hollows of different stacking aren't told apart. Wavenumbers are with the slab held still, so by the reduced mass the stretch of a bond to one of its atoms is too low, by up to about half where that atom is much the lighter. The layer is held still too, so the stretch of a heavy atom's bond to one of its light atoms can be several times too low. The layer serves as the surface. Its atoms stay near their places in the lowest arrangement found in which all touch the slab, and none of the slab's moves by over about 1.8 Å. Each energy is taken against that layer alone. Whatever the equation names is added to the whole layer. Whether such a layer would form, or last at a process's temperature, isn't tested here.", "the_layer_alone_in_rev-vdW-DF2": {"copies_by_their_bonds": {"Si to 3 Rh": 25}, "contacts_of_bonding_length_between_copies": {"Si–Si": 75}}, "known_errors": ["Against 9 binding energies of H, O and small molecules on Ru, Rh and Ir, derived from measurements, the mean absolute error was 0.33 eV (29% of the mean size) in rev-vdW-DF2, 0.49 (43%) in r²SCAN+rVV10, 0.33 (29%) in optB88-vdW and 0.29 (25%) in RPBE. In rev-vdW-DF2, all of them were too strong. RPBE's error is mostly that of NH₃ and two alkanes, which it binds too weakly or not at all. In rev-vdW-DF2, 7 differences between them of over 0.2 eV (0.61 on average) were 25% off, and 100% had the right sign. So rev-vdW-DF2 missed our pass mark (0.2 eV and 25%, with differences under 50% off and 85% right in sign). Trends between faces are barely tested. No measured case had a halogen, a precursor or a large ligand, or was on Mo or a compound.", "In all 26 whole reactions that were checked against tabulated enthalpies (of metal halides, carbonyls and RuO₄), all four methods put the way from the gaseous precursor to the film too far uphill, by a mean 1.6 to 1.9 eV a molecule (47% to 57% of the mean size). Their spread doesn't show this error, and how it's shared among the steps is unknown.", "That check is of clean faces. Among spectators only two values were checked, water's binding among O on Ru and CO's barrier to burning among O on Rh (with 0.44 of a layer, against the measured 0.5), and the mean absolute error was 0.18 eV (20% of the mean size) in rev-vdW-DF2, 0.33 (37%) in r²SCAN+rVV10, 0.18 (21%) in optB88-vdW and 0.27 (30%) in RPBE. These are too few for a pass.", "A lower arrangement may exist. A fragment that is no step's reactant has seldom had such a start.", "Of 161 random states and tops on covered faces, a search twice as long from another seed found one lower by over 0.1 eV for 29 (18%), by 1.12 eV at most, and only a higher one for 25. It found one for 1 of the 2 that had none.", "In 14 random cases with no spin in the narrower cells, VASP's r²SCAN+rVV10 gave the saddles' heights over their two ends within 0.008 eV of this program's on average (1.0% of their mean size), and 0.04 eV at worst."], "search": "The learned potential PET-MAD relaxed 112 starts, and then 96 changes to the lowest. The starts brought the free molecule down onto the layer, so a lower form may lie behind a barrier. Another learned potential relaxed the lowest again, with more starts. DFT relaxed 4 of the proposed structures.", "reaction": "Rh(acac)3(g) → Rh(acac)3*", "its_energy_eV": {"covered": {"rev-vdW-DF2": -0.65, "r²SCAN+rVV10": -0.71, "optB88-vdW": -0.85, "RPBE": 0.3, "range": "1.15 eV, 183% of their mean size (0.20 eV without RPBE)", "signs": "differ, but only by RPBE's"}, "clean": {"rev-vdW-DF2": -2.44, "r²SCAN+rVV10": -3.27, "optB88-vdW": -2.52, "RPBE": 1.55}}, "rise_from_the_clean_face_eV": {"rev-vdW-DF2": 1.79, "r²SCAN+rVV10": 2.56, "optB88-vdW": 1.66, "RPBE": -1.25, "range": "3.81 eV, 210% of their mean size (0.90 eV without RPBE)", "signs": "differ, but only by RPBE's"}, "in_rev-vdW-DF2": {"bonded": "no bond to the slab", "bonded_on_the_clean_face": "C to 1 Rh (×5); O to 1 Rh (×3)", "bonds_to_the_slab_Å": "none, and the nearest contact is 3.08 Å", "own_bonds_Å": {"C2–C6": 1.51, "Rh1–O7": 2.0, "C6–O7": 1.28, "C6–C8": 1.41, "C8–C10": 1.41, "C10–C11": 1.51, "Rh1–O15": 2.0, "C10–O15": 1.28, "C16–C20": 1.51, "Rh1–O21": 2.0, "C20–O21": 1.28, "C20–C22": 1.41, "C22–C24": 1.41, "C24–C25": 1.51, "Rh1–O29": 2.0, "C24–O29": 1.28, "C30–C34": 1.51, "Rh1–O35": 2.0, "C34–O35": 1.28, "C34–C36": 1.4, "C36–C38": 1.41, "C38–C39": 1.5, "Rh1–O43": 2.0, "C38–O43": 1.28}, "bader_charge_e": 0.03, "bader_charges_e": {"Rh1": 1.45, "C2": 0.02, "C6": 0.75, "O7": -1.04, "C8": -0.06, "C10": 0.75, "C11": 0.02, "O15": -1.05, "C16": 0.01, "C20": 0.74, "O21": -1.04, "C22": -0.06, "C24": 0.75, "C25": 0.01, "O29": -1.04, "C30": 0.02, "C34": 0.75, "O35": -1.05, "C36": -0.05, "C38": 0.75, "C39": 0.01, "O43": -1.04}, "work_function_eV": {"the_layer_alone": 5.15, "with_it": 4.62}, "wavenumbers_cm-1": "18i 10i 13 19 23 32 38 46 49 68 69 73 80 82 86 95 104 121 164 170 180 189 191 194 209 220 226 248 257 258 262 267 275 334 340 345 426 428 432 456 456 459 539 542 543 628 631 645 650 653 663 680 682 688 763 764 766 922 924 925 938 940 941 999 1003 1004 1008 1010 1013 1013 1015 1016 1017 1017 1018 1191 1194 1195 1249 1253 1255 1334 1340 1341 1346 1347 1348 1394 1397 1405 1409 1410 1414 1419 1421 1421 1422 1424 1428 1447 1455 1459 1501 1510 1511 1524 1535 1545 2928 2940 2940 2954 2956 2959 2997 2999 3000 3013 3013 3016 3036 3039 3043 3052 3053 3054 3094 3109 3110", "structure_Å": "Rh1 0.00 0.00 7.84; C2 -3.30 -0.92 10.37; H3 -4.10 -0.91 9.61; H4 -3.06 -1.97 10.57; H5 -3.68 -0.45 11.29; C6 -2.09 -0.22 9.83; O7 -1.58 -0.78 8.79; C8 -1.62 0.95 10.46; H9 -2.18 1.28 11.33; C10 -0.51 1.73 10.09; C11 -0.16 2.95 10.91; H12 -0.13 3.83 10.26; H13 0.85 2.82 11.33; H14 -0.87 3.12 11.73; O15 0.27 1.53 9.11; C16 -2.00 2.98 5.56; H17 -2.54 3.42 6.41; H18 -2.72 2.37 4.99; H19 -1.63 3.79 4.91; C20 -0.89 2.11 6.07; O21 -1.29 1.16 6.83; C22 0.44 2.38 5.71; H23 0.60 3.23 5.05; C24 1.59 1.67 6.10; C25 2.94 2.09 5.58; H26 3.38 1.28 4.97; H27 2.89 3.00 4.97; H28 3.62 2.26 6.43; O29 1.63 0.65 6.88; C30 2.41 -2.94 9.78; H31 1.97 -2.85 10.78; H32 2.60 -4.00 9.56; H33 3.37 -2.40 9.79; C34 1.49 -2.30 8.76; O35 1.22 -1.08 9.02; C36 1.03 -3.05 7.67; H37 1.36 -4.09 7.63; C38 0.22 -2.61 6.62; C39 -0.12 -3.57 5.51; H40 -1.16 -3.41 5.18; H41 0.53 -3.36 4.65; H42 0.02 -4.62 5.81; O43 -0.27 -1.44 6.47"}, "notes": ["Rh(acac)3* is bound differently on the clean face (C to 1 Rh (×5); O to 1 Rh (×3)), so the two faces' values are of unlike states."], "run_times": ["a search for a fragment's layers with the learned potential PET-MAD (133 atoms): 6,800 s on 16 vCPUs (Intel Xeon).", "anneals by molecular dynamics, and relaxations with a learned potential, and not DFT (125 atoms): 88 s on one shared H100.", "relaxations with a learned potential, and not DFT, 2 runs (125 to 168 atoms): 2 to 48 s each on one shared H100.", "rev-vdW-DF2 relaxation of a slab in our DFT code, 8 runs (125 to 168 atoms): 75 to 2,704 s each on 16 vCPUs (AMD EPYC, Intel Xeon).", "rev-vdW-DF2 single point on a slab in our DFT code, with a search for lower electronic states, 2 runs (125 atoms): 87 to 1,546 s each on 16 vCPUs (AMD EPYC, Intel Xeon).", "a search for a fragment's poses with the learned potential PET-MAD (168 atoms): 1,604 s on 16 vCPUs (AMD EPYC).", "a run of our DFT code that needed more memory, 2 runs (125 to 168 atoms): 474 to 779 s each on 16 vCPUs (Intel Xeon).", "rev-vdW-DF2 single point on a slab in our DFT code, with a search for lower electronic states, 2 runs (125 to 168 atoms): 1,184 to 2,248 s each on 32 vCPUs (Intel Xeon).", "r²SCAN+rVV10 single point on a slab in our DFT code, with a search for lower electronic states, 2 runs (125 to 168 atoms): 629 to 843 s each on 16 vCPUs (AMD EPYC, Intel Xeon).", "optB88-vdW single point on a slab in our DFT code, with a search for lower electronic states, 2 runs (125 to 168 atoms): 210 to 263 s each on 16 vCPUs (AMD EPYC, Intel Xeon).", "RPBE single point on a slab in our DFT code, with a search for lower electronic states, 2 runs (125 to 168 atoms): 138 to 196 s each on 16 vCPUs (AMD EPYC, Intel Xeon).", "rev-vdW-DF2 force constants of an adsorbate by finite differences in our DFT code, 8 runs (168 atoms): 1,500 to 6,190 s each on 16 vCPUs (AMD EPYC, Intel Xeon)."]}